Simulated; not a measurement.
{"series": "A molecule breaks one of a surface atom's bonds (the etchant: HF; the proton's relay: none; the surface: α-quartz SiO₂(0001) with 9.7 geminal silanols per nm²; the site: 1; the bond: to *O (a back bond); the atom's bonds to the solid: 2)", "what_changes": "the atom's end groups", "about": "These values are gathered from the members' own records, and the series may have further members that aren't given here. A pair of members is compared in the methods that have both. The methods disagree on it if two put it in opposite orders, each by more than any stated margin, and it's otherwise too close to tell if one is within that margin. Signs are counted likewise. A percentage is null where the mean size is within the margin. Agreement between methods doesn't show that they're right.", "quantities": [{"quantity": "the barrier from the lowest earlier minimum on the surface to the saddle, in eV", "methods_and_checks": ["Plane-wave PAW DFT on slabs in the DFT code, with no zero-point terms. A learned potential proposed the structures, r²SCAN+rVV10 converged them, and any other method is a single point on those. Where 17 saddles from the same search were set against experiments, mostly for small molecules on silicon and metals, r²SCAN+rVV10's energy from the gas was off by 0.38 eV on average (70% of their mean size), and too low in 16. Against seven measured activation energies of eliminations from silanes, halodisilanes and germanes in the gas, r²SCAN+rVV10 with zero-point terms was off by 0.18 eV on average (8%), and missed our mark on the changes between like reactions (0.28 eV off, or about 100% of their mean size). On those molecules ωB97M-V (7%) and CCSD(T) (5%) met our marks. The highest step of one atom's removal didn't predict the measured activation energies of eight whole etches of Si and SiO₂, and missed our mark. Three of those, all by halogens or their atoms, had a stage for which no path to a stable product was found, and the other five were off by 0.8 eV on average (about 80%). RPBE has no dispersion term, so can put a state that dispersion binds, as it does a large adsorbed molecule, far too high. The methods' agreement is therefore also counted without it. A value “on a cluster” is a hybrid's on the slab, corrected to the named method on a cluster that is cut from it, and so isn't independent of that hybrid's."], "members": [{"member": "(OH)₂", "r²SCAN+rVV10": 1.56, "CCSD(T) on a cluster": 1.68, "HSE06-D3(BJ)": 1.71, "rev-vdW-DF2": 1.6, "RPBE": 1.74, "ωB97M-V": 1.59}, {"member": "F(OH)", "r²SCAN+rVV10": 1.63, "CCSD(T) on a cluster": 1.78, "HSE06-D3(BJ)": 1.75, "rev-vdW-DF2": 1.63, "RPBE": 1.73, "ωB97M-V": 1.68}, {"member": "F₂", "note": "Its own record lists a doubt.", "r²SCAN+rVV10": 1.48, "CCSD(T) on a cluster": 1.69, "HSE06-D3(BJ)": 1.58, "rev-vdW-DF2": 1.45, "RPBE": 1.62, "ωB97M-V": 1.58}], "agreement": {"margin": 0.03, "all methods but CCSD(T) on a cluster and RPBE": {"on_each_member's_sign": {"agree": 3, "disagree": 0}, "on_each_pair's_order": {"agree": 1, "disagree": 0, "too_close_to_tell": 2}}, "all methods": {"on_each_member's_sign": {"agree": 3, "disagree": 0}, "on_each_pair's_order": {"agree": 1, "disagree": 0, "too_close_to_tell": 2}}, "HSE06-D3(BJ) against r²SCAN+rVV10": {"on_each_member's_sign": {"agree": 3, "disagree": 0}, "on_each_pair's_order": {"agree": 3, "disagree": 0}, "mean_difference": 0.123, "mean_absolute_difference_as_percent_of_the_mean_size": 7.9, "mean_absolute_difference_in_changes_between_members_as_percent_of_their_mean_size": 33.3}, "rev-vdW-DF2 against r²SCAN+rVV10": {"on_each_member's_sign": {"agree": 3, "disagree": 0}, "on_each_pair's_order": {"agree": 2, "disagree": 0, "too_close_to_tell": 1}, "mean_difference": 0.00333, "mean_absolute_difference_as_percent_of_the_mean_size": 1.5, "mean_absolute_difference_in_changes_between_members_as_percent_of_their_mean_size": 46.7}, "ωB97M-V against r²SCAN+rVV10": {"on_each_member's_sign": {"agree": 3, "disagree": 0}, "on_each_pair's_order": {"agree": 2, "disagree": 0, "too_close_to_tell": 1}, "mean_difference": 0.06, "mean_absolute_difference_as_percent_of_the_mean_size": 3.9, "mean_absolute_difference_in_changes_between_members_as_percent_of_their_mean_size": 46.7}, "CCSD(T) on a cluster against r²SCAN+rVV10": {"on_each_member's_sign": {"agree": 3, "disagree": 0}, "on_each_pair's_order": {"agree": 2, "disagree": 0, "too_close_to_tell": 1}, "mean_difference": 0.16, "mean_absolute_difference_as_percent_of_the_mean_size": 10.3, "mean_absolute_difference_in_changes_between_members_as_percent_of_their_mean_size": 60.0}, "RPBE against r²SCAN+rVV10": {"on_each_member's_sign": {"agree": 3, "disagree": 0}, "on_each_pair's_order": {"agree": 2, "disagree": 0, "too_close_to_tell": 1}, "mean_difference": 0.14, "mean_absolute_difference_as_percent_of_the_mean_size": 9.0, "mean_absolute_difference_in_changes_between_members_as_percent_of_their_mean_size": 53.3}}}, {"quantity": "the largest rise on the whole way from the reactants to the products, any desorption included, in eV", "methods_and_checks": ["Plane-wave PAW DFT on slabs in the DFT code, with no zero-point terms. A learned potential proposed the structures, r²SCAN+rVV10 converged them, and any other method is a single point on those. Where 17 saddles from the same search were set against experiments, mostly for small molecules on silicon and metals, r²SCAN+rVV10's energy from the gas was off by 0.38 eV on average (70% of their mean size), and too low in 16. Against seven measured activation energies of eliminations from silanes, halodisilanes and germanes in the gas, r²SCAN+rVV10 with zero-point terms was off by 0.18 eV on average (8%), and missed our mark on the changes between like reactions (0.28 eV off, or about 100% of their mean size). On those molecules ωB97M-V (7%) and CCSD(T) (5%) met our marks. The highest step of one atom's removal didn't predict the measured activation energies of eight whole etches of Si and SiO₂, and missed our mark. Three of those, all by halogens or their atoms, had a stage for which no path to a stable product was found, and the other five were off by 0.8 eV on average (about 80%). RPBE has no dispersion term, so can put a state that dispersion binds, as it does a large adsorbed molecule, far too high. The methods' agreement is therefore also counted without it. A value “on a cluster” is a hybrid's on the slab, corrected to the named method on a cluster that is cut from it, and so isn't independent of that hybrid's."], "members": [{"member": "(OH)₂", "r²SCAN+rVV10": 1.56, "CCSD(T) on a cluster": 1.68, "HSE06-D3(BJ)": 1.71, "rev-vdW-DF2": 1.6, "RPBE": 1.74, "ωB97M-V": 1.59}, {"member": "F(OH)", "r²SCAN+rVV10": 1.63, "CCSD(T) on a cluster": 1.78, "HSE06-D3(BJ)": 1.75, "rev-vdW-DF2": 1.63, "RPBE": 1.73, "ωB97M-V": 1.68}, {"member": "F₂", "note": "Its own record lists a doubt.", "r²SCAN+rVV10": 1.48, "CCSD(T) on a cluster": 1.69, "HSE06-D3(BJ)": 1.58, "rev-vdW-DF2": 1.45, "RPBE": 1.62, "ωB97M-V": 1.58}], "agreement": {"margin": 0.03, "all methods but CCSD(T) on a cluster and RPBE": {"on_each_member's_sign": {"agree": 3, "disagree": 0}, "on_each_pair's_order": {"agree": 1, "disagree": 0, "too_close_to_tell": 2}}, "all methods": {"on_each_member's_sign": {"agree": 3, "disagree": 0}, "on_each_pair's_order": {"agree": 1, "disagree": 0, "too_close_to_tell": 2}}, "HSE06-D3(BJ) against r²SCAN+rVV10": {"on_each_member's_sign": {"agree": 3, "disagree": 0}, "on_each_pair's_order": {"agree": 3, "disagree": 0}, "mean_difference": 0.123, "mean_absolute_difference_as_percent_of_the_mean_size": 7.9, "mean_absolute_difference_in_changes_between_members_as_percent_of_their_mean_size": 33.3}, "rev-vdW-DF2 against r²SCAN+rVV10": {"on_each_member's_sign": {"agree": 3, "disagree": 0}, "on_each_pair's_order": {"agree": 2, "disagree": 0, "too_close_to_tell": 1}, "mean_difference": 0.00333, "mean_absolute_difference_as_percent_of_the_mean_size": 1.5, "mean_absolute_difference_in_changes_between_members_as_percent_of_their_mean_size": 46.7}, "ωB97M-V against r²SCAN+rVV10": {"on_each_member's_sign": {"agree": 3, "disagree": 0}, "on_each_pair's_order": {"agree": 2, "disagree": 0, "too_close_to_tell": 1}, "mean_difference": 0.06, "mean_absolute_difference_as_percent_of_the_mean_size": 3.9, "mean_absolute_difference_in_changes_between_members_as_percent_of_their_mean_size": 46.7}, "CCSD(T) on a cluster against r²SCAN+rVV10": {"on_each_member's_sign": {"agree": 3, "disagree": 0}, "on_each_pair's_order": {"agree": 2, "disagree": 0, "too_close_to_tell": 1}, "mean_difference": 0.16, "mean_absolute_difference_as_percent_of_the_mean_size": 10.3, "mean_absolute_difference_in_changes_between_members_as_percent_of_their_mean_size": 60.0}, "RPBE against r²SCAN+rVV10": {"on_each_member's_sign": {"agree": 3, "disagree": 0}, "on_each_pair's_order": {"agree": 2, "disagree": 0, "too_close_to_tell": 1}, "mean_difference": 0.14, "mean_absolute_difference_as_percent_of_the_mean_size": 9.0, "mean_absolute_difference_in_changes_between_members_as_percent_of_their_mean_size": 53.3}}}, {"quantity": "the saddle's energy from the gas, in eV", "methods_and_checks": ["Plane-wave PAW DFT on slabs in the DFT code, with no zero-point terms. A learned potential proposed the structures, r²SCAN+rVV10 converged them, and any other method is a single point on those. Where 17 saddles from the same search were set against experiments, mostly for small molecules on silicon and metals, r²SCAN+rVV10's energy from the gas was off by 0.38 eV on average (70% of their mean size), and too low in 16. Against seven measured activation energies of eliminations from silanes, halodisilanes and germanes in the gas, r²SCAN+rVV10 with zero-point terms was off by 0.18 eV on average (8%), and missed our mark on the changes between like reactions (0.28 eV off, or about 100% of their mean size). On those molecules ωB97M-V (7%) and CCSD(T) (5%) met our marks. The highest step of one atom's removal didn't predict the measured activation energies of eight whole etches of Si and SiO₂, and missed our mark. Three of those, all by halogens or their atoms, had a stage for which no path to a stable product was found, and the other five were off by 0.8 eV on average (about 80%). RPBE has no dispersion term, so can put a state that dispersion binds, as it does a large adsorbed molecule, far too high. The methods' agreement is therefore also counted without it. A value “on a cluster” is a hybrid's on the slab, corrected to the named method on a cluster that is cut from it, and so isn't independent of that hybrid's."], "members": [{"member": "(OH)₂", "r²SCAN+rVV10": 0.98, "CCSD(T) on a cluster": 1.24, "HSE06-D3(BJ)": 1.16, "rev-vdW-DF2": 1.05, "RPBE": 1.45, "ωB97M-V": 1.13}, {"member": "F(OH)", "r²SCAN+rVV10": 1.06, "CCSD(T) on a cluster": 1.32, "HSE06-D3(BJ)": 1.23, "rev-vdW-DF2": 1.11, "RPBE": 1.49, "ωB97M-V": 1.21}, {"member": "F₂", "note": "Its own record lists a doubt.", "r²SCAN+rVV10": 0.78, "CCSD(T) on a cluster": 1.06, "HSE06-D3(BJ)": 0.95, "rev-vdW-DF2": 0.84, "RPBE": 1.26, "ωB97M-V": 0.94}], "agreement": {"margin": 0.03, "all methods but CCSD(T) on a cluster and RPBE": {"on_each_member's_sign": {"agree": 3, "disagree": 0}, "on_each_pair's_order": {"agree": 3, "disagree": 0}}, "all methods": {"on_each_member's_sign": {"agree": 3, "disagree": 0}, "on_each_pair's_order": {"agree": 3, "disagree": 0}}, "HSE06-D3(BJ) against r²SCAN+rVV10": {"on_each_member's_sign": {"agree": 3, "disagree": 0}, "on_each_pair's_order": {"agree": 3, "disagree": 0}, "mean_difference": 0.173, "mean_absolute_difference_as_percent_of_the_mean_size": 18.4, "mean_absolute_difference_in_changes_between_members_as_percent_of_their_mean_size": 3.6}, "rev-vdW-DF2 against r²SCAN+rVV10": {"on_each_member's_sign": {"agree": 3, "disagree": 0}, "on_each_pair's_order": {"agree": 3, "disagree": 0}, "mean_difference": 0.06, "mean_absolute_difference_as_percent_of_the_mean_size": 6.4, "mean_absolute_difference_in_changes_between_members_as_percent_of_their_mean_size": 7.1}, "ωB97M-V against r²SCAN+rVV10": {"on_each_member's_sign": {"agree": 3, "disagree": 0}, "on_each_pair's_order": {"agree": 3, "disagree": 0}, "mean_difference": 0.153, "mean_absolute_difference_as_percent_of_the_mean_size": 16.3, "mean_absolute_difference_in_changes_between_members_as_percent_of_their_mean_size": 3.6}, "CCSD(T) on a cluster against r²SCAN+rVV10": {"on_each_member's_sign": {"agree": 3, "disagree": 0}, "on_each_pair's_order": {"agree": 3, "disagree": 0}, "mean_difference": 0.267, "mean_absolute_difference_as_percent_of_the_mean_size": 28.4, "mean_absolute_difference_in_changes_between_members_as_percent_of_their_mean_size": 7.1}, "RPBE against r²SCAN+rVV10": {"on_each_member's_sign": {"agree": 3, "disagree": 0}, "on_each_pair's_order": {"agree": 3, "disagree": 0}, "mean_difference": 0.46, "mean_absolute_difference_as_percent_of_the_mean_size": 48.9, "mean_absolute_difference_in_changes_between_members_as_percent_of_their_mean_size": 17.9}}}, {"quantity": "the adsorption energy, in eV", "methods_and_checks": ["Plane-wave PAW DFT on slabs in the DFT code, with no zero-point terms. A learned potential proposed the structures, r²SCAN+rVV10 converged them, and any other method is a single point on those. Where 17 saddles from the same search were set against experiments, mostly for small molecules on silicon and metals, r²SCAN+rVV10's energy from the gas was off by 0.38 eV on average (70% of their mean size), and too low in 16. Against seven measured activation energies of eliminations from silanes, halodisilanes and germanes in the gas, r²SCAN+rVV10 with zero-point terms was off by 0.18 eV on average (8%), and missed our mark on the changes between like reactions (0.28 eV off, or about 100% of their mean size). On those molecules ωB97M-V (7%) and CCSD(T) (5%) met our marks. The highest step of one atom's removal didn't predict the measured activation energies of eight whole etches of Si and SiO₂, and missed our mark. Three of those, all by halogens or their atoms, had a stage for which no path to a stable product was found, and the other five were off by 0.8 eV on average (about 80%). RPBE has no dispersion term, so can put a state that dispersion binds, as it does a large adsorbed molecule, far too high. The methods' agreement is therefore also counted without it. A value “on a cluster” is a hybrid's on the slab, corrected to the named method on a cluster that is cut from it, and so isn't independent of that hybrid's."], "members": [{"member": "(OH)₂", "r²SCAN+rVV10": -0.58, "CCSD(T) on a cluster": -0.44, "HSE06-D3(BJ)": -0.55, "rev-vdW-DF2": -0.55, "RPBE": -0.29, "ωB97M-V": -0.46}, {"member": "F(OH)", "r²SCAN+rVV10": -0.57, "CCSD(T) on a cluster": -0.46, "HSE06-D3(BJ)": -0.52, "rev-vdW-DF2": -0.52, "RPBE": -0.24, "ωB97M-V": -0.47}, {"member": "F₂", "note": "Its own record lists a doubt.", "r²SCAN+rVV10": -0.7, "CCSD(T) on a cluster": -0.63, "HSE06-D3(BJ)": -0.62, "rev-vdW-DF2": -0.62, "RPBE": -0.36, "ωB97M-V": -0.64}], "agreement": {"margin": 0.03, "all methods but CCSD(T) on a cluster and RPBE": {"on_each_member's_sign": {"agree": 3, "disagree": 0}, "on_each_pair's_order": {"agree": 2, "disagree": 0, "too_close_to_tell": 1}}, "all methods": {"on_each_member's_sign": {"agree": 3, "disagree": 0}, "on_each_pair's_order": {"agree": 2, "disagree": 0, "too_close_to_tell": 1}}, "HSE06-D3(BJ) against r²SCAN+rVV10": {"on_each_member's_sign": {"agree": 3, "disagree": 0}, "on_each_pair's_order": {"agree": 2, "disagree": 0, "too_close_to_tell": 1}, "mean_difference": 0.0533, "mean_absolute_difference_as_percent_of_the_mean_size": 8.6, "mean_absolute_difference_in_changes_between_members_as_percent_of_their_mean_size": 38.5}, "rev-vdW-DF2 against r²SCAN+rVV10": {"on_each_member's_sign": {"agree": 3, "disagree": 0}, "on_each_pair's_order": {"agree": 2, "disagree": 0, "too_close_to_tell": 1}, "mean_difference": 0.0533, "mean_absolute_difference_as_percent_of_the_mean_size": 8.6, "mean_absolute_difference_in_changes_between_members_as_percent_of_their_mean_size": 38.5}, "ωB97M-V against r²SCAN+rVV10": {"on_each_member's_sign": {"agree": 3, "disagree": 0}, "on_each_pair's_order": {"agree": 2, "disagree": 0, "too_close_to_tell": 1}, "mean_difference": 0.0933, "mean_absolute_difference_as_percent_of_the_mean_size": 15.1, "mean_absolute_difference_in_changes_between_members_as_percent_of_their_mean_size": 46.2}, "CCSD(T) on a cluster against r²SCAN+rVV10": {"on_each_member's_sign": {"agree": 3, "disagree": 0}, "on_each_pair's_order": {"agree": 2, "disagree": 0, "too_close_to_tell": 1}, "mean_difference": 0.107, "mean_absolute_difference_as_percent_of_the_mean_size": 17.3, "mean_absolute_difference_in_changes_between_members_as_percent_of_their_mean_size": 53.8}, "RPBE against r²SCAN+rVV10": {"on_each_member's_sign": {"agree": 3, "disagree": 0}, "on_each_pair's_order": {"agree": 2, "disagree": 0, "too_close_to_tell": 1}, "mean_difference": 0.32, "mean_absolute_difference_as_percent_of_the_mean_size": 51.9, "mean_absolute_difference_in_changes_between_members_as_percent_of_their_mean_size": 38.5}}}, {"quantity": "the reaction energy, in eV", "methods_and_checks": ["Plane-wave PAW DFT on slabs in the DFT code, with no zero-point terms. A learned potential proposed the structures, r²SCAN+rVV10 converged them, and any other method is a single point on those. Where 17 saddles from the same search were set against experiments, mostly for small molecules on silicon and metals, r²SCAN+rVV10's energy from the gas was off by 0.38 eV on average (70% of their mean size), and too low in 16. Against seven measured activation energies of eliminations from silanes, halodisilanes and germanes in the gas, r²SCAN+rVV10 with zero-point terms was off by 0.18 eV on average (8%), and missed our mark on the changes between like reactions (0.28 eV off, or about 100% of their mean size). On those molecules ωB97M-V (7%) and CCSD(T) (5%) met our marks. The highest step of one atom's removal didn't predict the measured activation energies of eight whole etches of Si and SiO₂, and missed our mark. Three of those, all by halogens or their atoms, had a stage for which no path to a stable product was found, and the other five were off by 0.8 eV on average (about 80%). RPBE has no dispersion term, so can put a state that dispersion binds, as it does a large adsorbed molecule, far too high. The methods' agreement is therefore also counted without it. A value “on a cluster” is a hybrid's on the slab, corrected to the named method on a cluster that is cut from it, and so isn't independent of that hybrid's."], "members": [{"member": "(OH)₂", "note": "It's to the lowest product found, which is at another bond or site than the path. The path's own is -0.02 eV in r²SCAN+rVV10.", "r²SCAN+rVV10": -0.29, "CCSD(T) on a cluster": -0.17, "HSE06-D3(BJ)": -0.12, "rev-vdW-DF2": -0.15, "RPBE": 0.07, "ωB97M-V": -0.21}, {"member": "F(OH)", "note": "It's to the lowest product found, which is at another bond or site than the path. The path's own is -0.13 eV in r²SCAN+rVV10.", "r²SCAN+rVV10": -0.4, "CCSD(T) on a cluster": -0.29, "HSE06-D3(BJ)": -0.22, "rev-vdW-DF2": -0.25, "RPBE": -0.04, "ωB97M-V": -0.33}, {"member": "F₂", "note": "Its own record lists a doubt. It's to the lowest product found, which is at another bond or site than the path. The path's own is -0.19 eV in r²SCAN+rVV10.", "r²SCAN+rVV10": -0.45, "CCSD(T) on a cluster": -0.3, "HSE06-D3(BJ)": -0.27, "rev-vdW-DF2": -0.29, "RPBE": 0.11, "ωB97M-V": -0.37}], "agreement": {"margin": 0.03, "all methods but CCSD(T) on a cluster and RPBE": {"on_each_member's_sign": {"agree": 3, "disagree": 0}, "on_each_pair's_order": {"agree": 3, "disagree": 0}}, "all methods": {"on_each_member's_sign": {"agree": 1, "disagree": 2}, "on_each_pair's_order": {"agree": 1, "disagree": 2}}, "HSE06-D3(BJ) against r²SCAN+rVV10": {"on_each_member's_sign": {"agree": 3, "disagree": 0}, "on_each_pair's_order": {"agree": 3, "disagree": 0}, "mean_difference": 0.177, "mean_absolute_difference_as_percent_of_the_mean_size": 46.5, "mean_absolute_difference_in_changes_between_members_as_percent_of_their_mean_size": 6.3}, "rev-vdW-DF2 against r²SCAN+rVV10": {"on_each_member's_sign": {"agree": 3, "disagree": 0}, "on_each_pair's_order": {"agree": 3, "disagree": 0}, "mean_difference": 0.15, "mean_absolute_difference_as_percent_of_the_mean_size": 39.5, "mean_absolute_difference_in_changes_between_members_as_percent_of_their_mean_size": 12.5}, "ωB97M-V against r²SCAN+rVV10": {"on_each_member's_sign": {"agree": 3, "disagree": 0}, "on_each_pair's_order": {"agree": 3, "disagree": 0}, "mean_difference": 0.0767, "mean_absolute_difference_as_percent_of_the_mean_size": 20.2, "mean_absolute_difference_in_changes_between_members_as_percent_of_their_mean_size": 6.3}, "CCSD(T) on a cluster against r²SCAN+rVV10": {"on_each_member's_sign": {"agree": 3, "disagree": 0}, "on_each_pair's_order": {"agree": 2, "disagree": 0, "too_close_to_tell": 1}, "mean_difference": 0.127, "mean_absolute_difference_as_percent_of_the_mean_size": 33.3, "mean_absolute_difference_in_changes_between_members_as_percent_of_their_mean_size": 25.0}, "RPBE against r²SCAN+rVV10": {"on_each_member's_sign": {"agree": 1, "disagree": 2}, "on_each_pair's_order": {"agree": 1, "disagree": 2}, "mean_difference": 0.427, "mean_absolute_difference_as_percent_of_the_mean_size": 112.3, "mean_absolute_difference_in_changes_between_members_as_percent_of_their_mean_size": 125.0}}}]}